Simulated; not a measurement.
{"formula": "FeGaO3", "space_group": "Pna2_1", "property": "band gap and magnetic moments under pressure", "method": {"name": "r²SCAN+U (U = 2.5 eV on Fe), from cells of slightly less and more volume with the shape and atoms relaxed, at 0 K", "program": "dft", "known_error": "In our tests of r²SCAN on nine mostly stiff crystals without moments, the gap's dE/d ln V was on average 1.0 eV from the measured one and its dE/dP 7 meV per GPa, though a soft crystal's error per GPa can be many times that, and those tests say nothing of a magnet's slopes."}, "notes": ["The remaining notes are on the crystal's structure and ground state.", "In our tests on oxides, the gap in r²SCAN with a U missed measured ones by 0.5 eV on average, and was about as often too wide as too narrow.", "r²SCAN+U can choose the wrong magnetic order, or give one to a crystal that really has none."], "caution": "Some of these results are doubtful; see the notes after them.", "values": {"gap_slope_with_pressure_meV_per_GPa": -1.6, "gap_slope_with_log_volume_eV": 0.3, "least_direct_gap_slope_with_log_volume_eV": 0.07, "log_moment_slope_with_log_volume": 0.09, "hydrostatic_bulk_modulus_GPa": 193}, "measured": ["Measured: bulk modulus 226 GPa (Pc2_1n)."], "structure": {"cell": {"a": 5.088, "b": 8.731, "c": 9.418}, "sites": [["Fe", "4a", 0.1717, 0.0318, 0], ["Fe", "4a", 0.1859, 0.3476, 0.2134], ["Ga", "4a", 0.1733, 0.3472, 0.7957], ["Ga", "4a", 0.1835, 0.6612, 0.9887], ["O", "4a", 0.0124, 0.1693, 0.8563], ["O", "4a", 0.0143, 0.4885, 0.3647], ["O", "4a", 0.0184, 0.8219, 0.872], ["O", "4a", 0.1544, 0.3376, 0.5986], ["O", "4a", 0.159, 0.6685, 0.6239], ["O", "4a", 0.1591, 0.0004, 0.5948]], "relaxed_in": "r²SCAN+U (U = 2.5 eV on Fe)", "starting_structure": "a calculated one from the Materials Project"}, "ground_state": {"method": "r²SCAN+U", "program": "dft", "energy_above_hull_meV_per_atom": 10, "band_gap_eV": 2.61, "magnetic_order": "ferrimagnetic"}, "notes_on_the_results": {"notes": ["With 2% less and more volume (steps of 0.02 in ln V), and the shape and atoms relaxed, in the same magnetic order, the pressure changes by +4.01 and −3.69 GPa, which is a bulk modulus of 193 GPa. Each 1% of volume changes a by 0.29%, b by 0.33% and c by 0.37%.", "The r²SCAN+U gap changes by −9 meV when squeezed and by +3 meV when stretched, so dE/d ln V is 0.30 eV and dE/dP is −1.6 meV per GPa. The two sides differ, so that slope is rough.", "The least direct gap changes by −3 meV when squeezed and by −1 meV when stretched, so its dE/d ln V is 0.07 eV and its dE/dP is −0.3 meV per GPa. The two sides differ, so that slope is rough.", "The integral of the spin density's size, which is 0.91 μB per atom, changes by −0.18% when squeezed and by +0.17% when stretched, so d ln m/d ln V is 0.09.", "A slope of under 1 eV in the volume is within the method's error, so even its sign is unsure.", "The remaining notes are on the crystal's structure and ground state.", "Its opposed Fe moments are equal, as in an antiferromagnet, and it counts as ferrimagnetic only because no symmetry relates their sites."]}, "run_times": {"this_property": ["r²SCAN+U relaxation in a fixed cell, 6 runs (40 atoms, 90 k-points, spin-polarised): from 57 s (2 steps) to 2.5 min (5 steps) on 16 vCPUs (AMD EPYC), summing to 11 min.", "r²SCAN+U single point with band energies, 3 runs (40 atoms, 90 k-points, bands at 53 k-points, spin-polarised): 79 to 88 s each on 16 vCPUs (AMD EPYC), summing to 4.2 min.", "Together these used 4.2 vCPU-hours."]}}